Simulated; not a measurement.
{"formula": "MnAmI6", "space_group": "C2/m", "property": "altermagnetism and spin splitting", "method": {"name": "r²SCAN+U+rVV10 (U = 1.7 eV on Mn)", "program": "dft", "known_error": "Its classing of a given order agreed with a second analysis for all 137 antiferromagnets in our tests, so it is as sure as the calculated order and structure."}, "notes": ["These values belong to the calculated collinear order, which may well not be the real one, and another order would have others.", "The values leave out spin–orbit coupling.", "The remaining notes are on the crystal's structure and ground state.", "Nearly all the compounds of Am from which the hull is built are copies of like elements' compounds, so a missing competing phase is likelier than usual.", "A partly filled 5f shell has several states in r²SCAN, and a calculation can end in one that is up to 0.1 eV per atom above the lowest, with another gap and another ranking of the magnetic orders. An order of the 5f electrons can distort a crystal far more here than it really does: in our tests it strained a cubic one by 3.5%. In our tests against measurement, r²SCAN bound trivalent americium too weakly, by about 0.8 eV for each Am atom, and tetravalent by 0.4. So it can make americium divalent where it really isn't.", "The moments on americium are the spins alone, without the orbital moment. In trivalent americium, the usual kind, the orbital moment cancels the spin, so americium may really have no moment.", "r²SCAN puts the filled 5f levels of americium too high and the empty ones too low, which can close a gap.", "r²SCAN+U+rVV10 can choose the wrong magnetic order, or give one to a crystal that really has none."], "caution": "The crystal's structure or ground state is in some doubt; see the notes after the results.", "structure": {"cell": {"a": 7.086, "b": 12.281, "c": 7.342, "beta": 89.65}, "sites": [["Mn", "2a", 0, 0, 0], ["Am", "2c", 0, 0, 0.5], ["I", "4i", 0.3279, 0, 0.7648], ["I", "8j", 0.1639, 0.1642, 0.2342]], "relaxed_in": "r²SCAN+U+rVV10 (U = 1.7 eV on Mn)", "starting_structure": "a guess, made by putting other elements into another crystal's structure, with its cell estimated from like compounds, by learned potentials and a fit to DFT's volumes"}, "values": {"is_altermagnet": false, "largest_spin_moment_within_a_sphere_μB": 5.9}, "ground_state": {"method": "r²SCAN+U+rVV10", "program": "dft", "energy_above_hull_meV_per_atom": 93, "magnetic_order": "antiferromagnetic", "kind_of_order_is_decided_in_this_method": false}, "notes_on_the_results": {"notes": ["In the calculated order, spins are parallel out to 3.67 Å, and opposed in 2/3 of the Am–Am pairs at 7.09 Å and in 2/3 of the Mn–Mn pairs at 7.09 Å. The real crystal's pattern can be another.", "It isn't an altermagnet, since a translation takes one spin's atoms to the other's, which makes the two spins' bands the same at every k-point. None of the orders that were searched is one.", "The remaining notes are on the crystal's structure and ground state.", "The crystal's structure is within 0.1 Å of space group P-31m.", "The starting and relaxed structures are both distorted forms of one more symmetric crystal, but about different axes of it. The given structure, and any values by direction, are those of one domain of that distortion. A mixture of domains, or warmth, could average the distortion out.", "The crystal comes out as a metal with its U, which suits insulators: a U favours moments, and an order of charges or orbitals that would open a gap can be missed."]}}